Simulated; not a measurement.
{"formula": "Mg4ZrNb3N8", "space_group": "R-3m", "property": "optical response and colour of a metal", "method": {"name": "r²SCAN", "program": "dft", "known_error": "In our tests on 21 metals, its reflectance near 633 nm missed the measured one by 4 percentage points in the median, but by 19 to 28 in copper, TiN and AuAl₂, and in an earlier test by 38 in VN."}, "notes": ["The spectrum is that of independent particles, without local fields or spin–orbit coupling. The free electrons' damping isn't calculated, but taken as 0.1 eV. The transitions between bands are smeared by 0.1 eV, and their lifetimes, which would smooth peaks and dips, are left out.", "A reflectance is a flat surface's at normal incidence, and the colour is that of its mirror reflection in daylight. They and ε are means over polarisations. The film is free-standing and has that mean ε, and the sunlight is AM1.5G. The sphere is far smaller than the wavelength, and a value for a range is a mean over photon energy. The dip is the lowest clear local minimum from 390 to 750 nm, and its place is only rough.", "The lowest plasmon is taken as the first energy at which ε₁ rises through zero with an ε₂ under 2, or under 5 if that zero is sharp. The strongest peak of energy loss can lie far higher."], "values": {"unscreened_plasma_energy_of_free_electrons_eV": 4.35, "least_unscreened_plasma_energy_over_polarisations_eV": 2.6, "polarisation_of_plasmon_and_onset": "across c", "lowest_plasmon_eV": 1.76, "interband_onset_eV": null, "width_of_clear_window_above_plasmon_eV": 0.57, "reflectance_percent": {"450 nm": 33, "550 nm": 19, "633 nm": 10, "650 nm": 8}, "permittivity_at_633_nm": {"ε1": 3.6, "ε2": 0.46}, "dip_in_reflectance": {"wavelength_nm": 670, "reflectance_percent": 7}, "interband_ε2": {"0.5 eV": 20, "0.75 eV": 3.9, "1 eV": 1.3, "1.25 eV": 0.48, "1.5 eV": 0.25, "2 eV": 0.21, "3 eV": 8.8, "5 eV": 3.6}, "colour_CIELAB": {"L*": 50, "a*": -6, "b*": -22, "C*": 23}, "sunlight_absorbed_by_an_opaque_piece_percent": 56, "daylight_through_a_10_nm_film_percent": 84, "width_of_hyperbolic_range_eV": 0.56, "absorption_of_a_small_sphere_in_water_um2_per_um3": {"400 to 700 nm": 5.7, "700 to 1350 nm": 21}, "mean_interband_ε2_from_800_to_2500_nm": 3.3}, "structure": {"cell": {"a": 6.187, "c": 15.45}, "sites": [["Mg", "3a", 0, 0, 0], ["Mg", "9e", 0.5, 0, 0], ["Zr", "3b", 0, 0, 0.5], ["Nb", "9d", 0.5, 0, 0.5], ["N", "6c", 0, 0, 0.2481], ["N", "18h", 0.1638, 0.8362, 0.0858]], "relaxed_in": "r²SCAN", "starting_structure": "a calculated one from the Alexandria database"}, "ground_state": {"method": "r²SCAN", "program": "dft", "energy_above_hull_meV_per_atom": 84, "magnetic_order": "none"}, "notes_on_the_results": {"notes": ["The free electrons' plasma energy is 4.35 eV (5.0 across c and 2.6 along c). The plasmon is given for light polarised across c, where the crystal conducts best. With the transitions between bands, the lowest plasmon lies at 1.76 eV, where that polarisation's ε₁ rises through zero and ε₂, with the free electrons' part, is 0.75. By axis, the lowest plasmons are: 1.76 eV across c and 1.06 eV along c.", "Up to 8 eV, the mean ε₂ of the transitions between bands has a local peak of 8.9 at 3.0 eV. For light polarised across c, the ε₂ of the transitions between bands is already over 1 at 0.3 eV, the lowest energy that is looked at, so no onset is given. But it falls under 1 higher up. Counting only energies below 5 eV, it stays there longest from 1.11 eV, and that stretch ends at 2.33 eV. It stays under 1 from the plasmon up to 2.33 eV, which is a clear window of 0.57 eV.", "At 633 nm, by axis, ε is 2.4 + 0.60i across c and 6.1 + 0.20i along c. Depending on the polarisation, it reflects 5% across c and 18% along c, a contrast of 13 points.", "Between 0.5 and 5 eV, a small sphere of it in water absorbs with its most prominent peak at 1.54 eV, where its cross-section for each volume is 114 μm² per μm³ and ε is −3.4 + 0.96i for the polarisation that absorbs most. The sphere's plasmon needs ε₁ near −3.5 and a small ε₂.", "From 1.14 eV to 1.70 eV the crystal is hyperbolic: ε₁ is negative for one polarisation and positive for another, and in both larger in size than ε₂. The loss matters least at 1.34 eV, where ε is −7.9 + 1.4i across c and 2.9 + 0.52i along c. Its lower end is set by the positive ε₁, and just beyond it ε is 0.90 + 0.94i along c. Its upper end is set by the negative ε₁, and just beyond it ε is −0.69 + 0.78i across c."]}, "run_times": {"this_property": ["r²SCAN single point with independent-particle optics (16 atoms, 7×7×7 k-mesh, 144 bands, k·p interpolation between the k-points): 1.8 min on 4 vCPUs (Intel Xeon)."]}}